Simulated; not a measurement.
{"formula": "Ca2Ir2B", "space_group": "Immm", "property": "orbital make-up of the electronic states", "method": {"name": "r²SCAN, with Löwdin's projections of the states", "program": "our DFT code", "known_error": "In our tests on 61 crystals, our DFT code and VASP agreed within 0.05 eV on a centre and 1 point on a share nine times in ten, but another choice of orbitals often changes a share by 10 to 60% of itself, and typically moves a centre by 0.1 eV, or by 0.3 for an early metal's d and 0.7 for a metal's p."}, "notes": ["Our DFT code projects the states on free atoms' orbitals, made orthogonal by Löwdin's method, and our own script averages over energy, so counts and shares are approximate.", "A shell's centre is the mean energy of the middle 80% of its filled states, over all its element's atoms, and its marks are the means around their 10% and 90% points. Its count includes its share of the bonds, so a formally empty shell has one too.", "Energies are from the Fermi level, and states are counted down to −12 eV, or −17 for B 2p. A shell may have gaps between its marks, so its centre is a mean and needn't be a level. Weight in a distant band can pull a mark far out, and the centre too.", "Densities of states are of both spins, and are converged to about 5%, except beside narrow peaks and in dips. Those at the Fermi level are averaged over about 0.1 eV, so beside a steep edge they take in its tail.", "The rest of the states lies in shells that aren't named, such as most elements' outer s, or in no orbital, as between the atoms. Most metals' empty p shells aren't projected on, so their neighbours' counts and shares take in part of that weight.", "The empty d shell of Ca is projected on for the shares, and not for the counts.", "The d shell of Ca is wide enough to take in part of the neighbours' states, so its weight at the Fermi level can be too high.", "These states are calculated without spin–orbit coupling, which would split Ir 5d."], "values": {"filled_shells": {"Ir 5d": {"electrons_per_atom": 8.3, "centre_eV": -2.94, "lower_mark_eV": -5.2, "upper_mark_eV": -1.5}, "B 2p": {"electrons_per_atom": 2.7, "centre_eV": -4.51, "lower_mark_eV": -6.2, "upper_mark_eV": -1.1}}, "states_at_the_fermi_level_per_eV_per_atom": 0.26, "mean_states_per_eV_per_atom_in_ranges_from_the_fermi_level": {"−1.5 to 0 eV": 0.36, "−0.3 to 0 eV": 0.26, "0 to 0.3 eV": 0.32, "0 to 1.5 eV": 0.43}, "shares_at_the_fermi_level_percent": {"Ir 5d": 40, "Ca 3d": 20, "B 2p": 15, "the rest": 25}, "states_at_the_fermi_level_per_eV_per_atom_of_its_element": {"Ca 3d": 0.13, "Ir 5d": 0.26, "B 2p": 0.19}}, "structure": {"cell": {"a": 3.24, "b": 6.015, "c": 9.177}, "sites": [["Ca", "4i", 0, 0, 0.296], ["Ir", "4g", 0, 0.2273, 0], ["B", "2b", 0, 0.5, 0.5]], "relaxed_in": "r²SCAN", "starting_structure": "a calculated one from the Alexandria database"}, "ground_state": {"method": "r²SCAN", "program": "our DFT code", "energy_above_hull_meV_per_atom": 90, "magnetic_order": "none"}, "notes_on_the_results": {"notes": ["Within 1.5 eV of the Fermi level the density of states, per eV and atom and averaged over about 0.1 eV, is highest (0.96) at the lower end of that range. Within 1.5 eV of the Fermi level it is lowest (0.24) at −0.70 eV."]}, "run_times": {"this_property": ["Our DFT code, r²SCAN single point with density of states, 2 runs (5 atoms, 12×12×12 k-mesh, 23×23×23 k-mesh for the density of states): 38 to 42 s each on 16 vCPUs (Intel Xeon).", "Of these, the runs added for the analysis of the shells (methods run: r²SCAN) used 11 vCPU-minutes.", "Of these, the runs added for the analysis of the Fermi level (methods run: r²SCAN) used 10 vCPU-minutes.", "A calculation may also rest on runs that weren't added for it."]}}